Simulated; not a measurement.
{"formula": "KPH4", "space_group": "Cmcm", "property": "relaxed structure and formation energy", "method": {"name": "r²SCAN", "program": "dft", "known_error": "On compounds other than oxides and halides in our tests, it missed measured formation enthalpies by 0.06 eV per atom and volumes by 1.6% on average. Its competing phases and elements may have used any of our builds. Put on one zero, their energies agreed within 0.13 meV per atom in nine of ten, but about one magnetic run in fifty ended in another state."}, "notes": ["The hull is built from a list of measured and predicted phases of these elements, in the same method. Most of those were relaxed by a learned potential and then loosely by DFT, which in a few left the potential's cell as it was.", "The formation energy leaves out zero-point energy, which matters with so much hydrogen.", "A label such as H1 counts that element's sites, in the structure's order.", "The formation energy is relative to bcc K, black P (measured enthalpies usually start from red P or else from white P, which lies higher) and H₂ molecules.", "Our list of phases has no other structure of this formula, so none was compared.", "The gap in r²SCAN is typically 20 to 30% too narrow, by our tests."], "structure": {"cell": {"a": 6.237, "b": 9.731, "c": 6.735}, "sites": [["K", "4c", 0, 0.1917, 0.25], ["P", "4c", 0, 0.8157, 0.25], ["H", "8f", 0, 0.4671, 0.5287], ["H", "8g", 0.1652, 0.917, 0.25]], "relaxed_in": "r²SCAN", "before_relaxation": {"source": "a calculated one from the Alexandria database", "space_group": "Cmcm", "cell": {"a": 6.278, "b": 9.497, "c": 6.655}, "sites": [["K", "4c", 0, 0.1946, 0.25], ["P", "4c", 0, 0.8122, 0.25], ["H", "8f", 0, 0.4662, 0.5302], ["H", "8g", 0.1647, 0.917, 0.25]]}}, "values": {"formation_energy_eV_per_atom": -0.203, "energy_above_hull_meV_per_atom": 30, "cohesive_energy_eV_per_atom": 2.47, "band_gap_eV": 2.61, "gap_is_direct": false, "least_direct_gap_eV": 2.86, "density_g_per_cm3": 1.2, "volume_Å3_per_atom": 17.03, "magnetic_order": "none", "dimensions_of_bonding": 3, "is_polar": false, "nearest_neighbours_Å": {"H–H": 0.75, "P–H": 1.43, "K–H": 2.86}, "neighbours": {"K": "6 H (2 at 2.86, 2 at 3.03 and 2 at 3.27 Å) and 4 P (2 at 3.34 and 2 at 3.37 Å) [1 more P at 3.66 Å]", "P": "2 H at 1.43 Å (93° apart) and 4 K (2 at 3.34 and 2 at 3.37 Å)", "H1": "1 H at 0.75 Å and 1 K at 3.27 Å", "H2": "1 P at 1.43 Å and 2 K at 2.86 and 3.03 Å"}, "lowest_mixture_of_other_formulas": [{"formula": "KPH2", "space_group": "Imm2", "share_of_atoms": 0.667, "formation_energy_eV_per_atom": -0.349, "structure_is_from": "Alexandria"}, {"formula": "H2", "share_of_atoms": 0.333}], "energy_above_that_mixture_meV_per_atom": 30}, "notes_on_the_results": {"notes": ["DFT reaches this structure both by itself and after a learned potential has taken the relaxation's first steps. No distortion of lower symmetry was looked for, except any that an order of spins or orbitals brings, so the crystal may be unstable against one.", "The relaxed crystal is itself among the listed phases, one from Alexandria.", "No moments survive from a start with parallel spins.", "The band gap is indirect, from Γ to the zone-boundary point k = (0.5, 0.5, 0). The least direct gap lies at Γ. Here k is in the reciprocal axes of the conventional cell."]}, "run_times": {"relaxation_and_ground_state": ["The learned potential PET-MAD, first guess at the structure, which DFT may not use (12 atoms): 15 s on 4 vCPUs (AMD EPYC).", "r²SCAN single point, 2 runs (12 atoms, 48 k-points, spin-polarised): 9 to 11 s each on 4 vCPUs (Intel Xeon).", "r²SCAN relaxation, 4 runs (12 atoms): from 8 s (48 k-points, 2 steps) to 22 s (48 k-points, 13 steps) on 4 vCPUs (Intel Xeon), summing to 50 s.", "r²SCAN relaxation (12 atoms, 192 k-points, 2 steps): 6 s on 16 vCPUs (Intel Xeon).", "r²SCAN single point with band energies, 2 runs (12 atoms, 48 k-points): 7 s (bands at 10 k-points) and 12 s (bands at 78 k-points) on 4 vCPUs (Intel Xeon).", "Together these used 8.5 vCPU-minutes."]}}